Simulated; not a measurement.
{"formula": "Sr2LaMoO6", "space_group": "P2_1/c", "property": "orbital make-up of the electronic states", "method": {"name": "r²SCAN+U (U = 2.7 eV on Mo), with Löwdin's projections of the states", "program": "our DFT code", "known_error": "In our tests on eleven compounds of Cr to Ni, VASP's U, which acts on other orbitals than our DFT code's, gave the d states 1 to 9 points more of the valence edge, in one made the lowest empty state another band's, and moved the d states' centre up by up to 0.4 eV and the anion's p down by up to 0.6 in the five where those were compared, while another choice of orbitals often changes a share by 10 to 60% of itself."}, "notes": ["Our DFT code projects the states on free atoms' orbitals, made orthogonal by Löwdin's method, and our own script averages over energy, so counts and shares are approximate.", "A shell's centre is the mean energy of the middle 80% of its filled states, over all its element's atoms, and its marks are the means around their 10% and 90% points. Its count includes its share of the bonds, so a formally empty shell has one too.", "What a shell has below the lowest energy that is counted, as in the 2s bands of N, O and F, is left out, so its count can be short.", "Energies are from the valence-band top, and states are counted down to −12 eV. A shell may have gaps between its marks, so its centre is a mean and needn't be a level. Weight in a distant band can pull a mark far out, and the centre too.", "The U lowers the filled states of the shell that it acts on and raises the empty ones, so these figures depend on its size.", "The shares of the highest filled and the lowest empty state are means over any states that are degenerate with them. Those within 0.3 eV can differ, since a flatter band nearby can outweigh that state.", "The rest of the states lies in shells that aren't named, such as most elements' outer s, or in no orbital, as between the atoms. Most metals' empty p shells aren't projected on, so their neighbours' counts and shares take in part of that weight.", "The empty d shell of Sr is projected on for the shares, and not for the counts.", "The d shells of Sr and La are wide enough to take in part of the neighbours' states, so their weight in the filled states can be too high.", "The f shell of La is empty in the free atom, so its count is mixed in from other states, and its weight in the filled states depends much on the projection.", "The remaining notes are on the crystal's structure and ground state.", "The gap in r²SCAN+U may be too narrow, but a U on Mo or W can also open a gap in a crystal that is really a metal.", "r²SCAN+U can choose the wrong magnetic order, or give one to a crystal that really has none.", "A U can give moments to a compound with one d electron that really has none, as it does the metal SrVO₃, and VO₂, whose ions really pair."], "caution": "The crystal's structure or ground state is in some doubt; see the notes after the results.", "structure": {"cell": {"a": 5.903, "b": 6.074, "c": 10.156, "beta": 125.03}, "sites": [["Sr", "4e", 0.2688, 0.0461, 0.749], ["La", "2a", 0, 0, 0], ["Mo", "2d", 0.5, 0, 0.5], ["O", "4e", 0.1809, 0.0362, 0.2827], ["O", "4e", 0.281, 0.6928, 0.0503], ["O", "4e", 0.3756, 0.2311, 0.0623]], "relaxed_in": "r²SCAN+U (U = 2.7 eV on Mo)", "starting_structure": "a calculated one from the Alexandria database"}, "values": {"filled_shells": {"La 5d": {"electrons_per_atom": 1.3, "centre_eV": -3.75, "lower_mark_eV": -5.5, "upper_mark_eV": -2.2}, "La 4f": {"electrons_per_atom": 0.3, "centre_eV": -2.72, "lower_mark_eV": -4.6, "upper_mark_eV": -1.6}, "Mo 4d": {"electrons_per_atom": 3.5, "centre_eV": -4.7, "lower_mark_eV": -5.7, "upper_mark_eV": -0.9}, "O 2p": {"electrons_per_atom": 5.0, "centre_eV": -3.21, "lower_mark_eV": -5.2, "upper_mark_eV": -1.9}}, "shares_within_0.3_eV_of_the_valence_band_top_percent": {"Mo 4d": 47, "O 2p": 42, "La 5d": 3, "Sr 4d": 3, "La 4f": 1, "the rest": 4}, "shares_within_0.3_eV_of_the_conduction_band_bottom_percent": {"Mo 4d": 65, "O 2p": 18, "La 5d": 9, "Sr 4d": 4, "La 4f": 1, "the rest": 3}, "shares_of_the_highest_filled_state_percent": {"Mo 4d": 45, "O 2p": 44, "Sr 4d": 4, "La 4f": 2, "the rest": 4}, "shares_of_the_lowest_empty_state_percent": {"Mo 4d": 66, "O 2p": 14, "La 5d": 13, "Sr 4d": 4, "the rest": 3}}, "ground_state": {"method": "r²SCAN+U", "program": "our DFT code", "energy_above_hull_meV_per_atom": 47, "magnetic_order": "antiferromagnetic"}, "notes_on_the_results": {"notes": ["The remaining notes are on the crystal's structure and ground state.", "The electrons with a U may settle in several states, and this is the lowest that a search found in this cell."]}, "run_times": {"this_property": ["Our DFT code, r²SCAN+U single point with density of states, 2 runs (40 atoms, 3×3×3 k-mesh, 7×7×7 k-mesh for the density of states, spin-polarised): 4.0 to 4.7 min each on 16 vCPUs (AMD EPYC).", "Of these, the runs added for the analysis of the shells (methods run: r²SCAN+U) used 63 vCPU-minutes.", "Of these, the runs added for the analysis of the band edges (methods run: r²SCAN+U) used 75 vCPU-minutes.", "A calculation may also rest on runs that weren't added for it."]}}